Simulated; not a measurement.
{"formula": "Sc4Ir2Cu3", "space_group": "P-3m1", "property": "optical response and colour of a metal", "method": {"name": "r²SCAN", "program": "dft", "known_error": "In our tests on 21 metals, its reflectance near 633 nm missed the measured one by 4 percentage points in the median, but by 19 to 28 in copper, TiN and AuAl₂, and in an earlier test by 38 in VN."}, "notes": ["The spectrum is that of independent particles, without local fields or spin–orbit coupling. The free electrons' damping isn't calculated, but taken as 0.1 eV. The transitions between bands are smeared by 0.1 eV, and their lifetimes, which would smooth peaks and dips, are left out.", "A reflectance is a flat surface's at normal incidence, and the colour is that of its mirror reflection in daylight. They and ε are means over polarisations. The film is free-standing and has that mean ε, and the sunlight is AM1.5G. The sphere is far smaller than the wavelength, and a value for a range is a mean over photon energy.", "r²SCAN puts the filled d bands of Cu too high, so any transitions from them begin too low, in a true metal by some tenths of an eV.", "The lowest plasmon is taken as the first energy at which ε₁ rises through zero with an ε₂ under 2, or under 5 if that zero is sharp. The strongest peak of energy loss can lie far higher. Over 8 eV ε₁ often grazes zero, so the plasmon can be many eV wide, and another zero could have counted. Its energy hasn't been tested against measurement."], "structure": {"cell": {"a": 4.424, "c": 8.687}, "sites": [["Sc", "2c", 0, 0, 0.3275], ["Sc", "2d", "1/3", "2/3", 0.1108], ["Ir", "2d", "1/3", "2/3", 0.7843], ["Cu", "1a", 0, 0, 0], ["Cu", "2d", "1/3", "2/3", 0.4768]], "relaxed_in": "r²SCAN", "starting_structure": "a calculated one from the Alexandria database"}, "values": {"unscreened_plasma_energy_of_free_electrons_eV": 3.16, "least_unscreened_plasma_energy_over_polarisations_eV": 3.06, "polarisation_of_plasmon_and_onset": "none, as they are those of the mean ε", "lowest_plasmon_eV": 12.89, "interband_onset_eV": null, "reflectance_percent": {"450 nm": 43, "550 nm": 49, "633 nm": 56, "650 nm": 56}, "permittivity_at_633_nm": {"ε1": -3.4, "ε2": 18}, "interband_ε2": {"0.5 eV": 89, "0.75 eV": 56, "1 eV": 38, "1.25 eV": 33, "1.5 eV": 23, "2 eV": 17, "3 eV": 12, "5 eV": 12}, "plasmonic_quality_−ε1/ε2_at_633_nm": 0.19, "colour_CIELAB": {"L*": 76, "a*": 2, "b*": 7, "C*": 7}, "sunlight_absorbed_by_an_opaque_piece_percent": 43, "daylight_through_a_10_nm_film_percent": 31, "width_of_hyperbolic_range_eV": 0.0, "absorption_of_a_small_sphere_in_water_um2_per_um3": {"400 to 700 nm": 18, "700 to 1350 nm": 5.4}, "mean_interband_ε2_from_800_to_2500_nm": 45}, "ground_state": {"method": "r²SCAN", "program": "dft", "energy_above_hull_meV_per_atom": 94, "magnetic_order": "none"}, "notes_on_the_results": {"notes": ["The free electrons' plasma energy is 3.16 eV (3.1 across c and 3.3 along c). The mean ε₁ first rises through zero at 0.30 eV, but with an ε₂ of 100 that is too damped to count as a plasmon. The lowest zero that is sharp, or has little loss, is the plasmon at 12.89 eV.", "Up to 8 eV, the mean ε₂ of the transitions between bands has a local peak of 90 at 0.5 eV. It is already over 1 at 0.3 eV, the lowest energy that is looked at, so no onset is given. A clear window, in which it stays under 1 just above the plasmon, is looked for only where the plasmon lies under 5 eV.", "At 633 nm, depending on the polarisation, it reflects 55% across c and 58% along c, a contrast of 3 points.", "The absorption of a small sphere of it in water has no strong, clear peak between 0.5 and 5 eV, but rises to 46 μm² per μm³ by 5 eV. The sphere's plasmon needs ε₁ near −3.5 and a small ε₂.", "From 0.46 eV to 1.12 eV, ε₁ is negative for one polarisation and positive for another, and that is the widest of several such stretches. But to count as hyperbolic it has to be larger in size than ε₂ in both, and no such range is 0.05 eV wide. Within that stretch it comes nearest at 0.52 eV, where ε is 12 + 71i across c and −24 + 141i along c."]}, "run_times": {"this_property": ["r²SCAN single point with independent-particle optics (9 atoms, 450 k-points, 144 bands, k·p interpolation between the k-points): 1.7 min on 4 vCPUs (AMD EPYC)."]}}